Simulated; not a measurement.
{"formula": "Ca8Zn4Ge5Si3O28", "space_group": "P1", "property": "spin–orbit splittings at the band edges", "method": {"name": "r²SCAN with spin–orbit coupling", "program": "dft", "known_error": "In our tests on 11 semiconductors with no atom heavier than tellurium, r²SCAN's split-off energies were typically 5% under the measured ones (in Carrier and Wei, arXiv:cond-mat/0403409), while its gaps are usually too narrow, and its spin splittings have had only one test against measurement (Sakano et al., arXiv:1205.3005)."}, "notes": ["The bands, and so the gap, were made self-consistent with spin–orbit coupling, with no atom moved.", "Coordinates of k are in the reciprocal axes of the conventional cell.", "The remaining notes are on the crystal's structure and ground state.", "The gap in r²SCAN is typically 20 to 30% too narrow, by our tests."], "values": {"r²SCAN_gap_without_the_coupling_eV": 4.1, "r²SCAN_gap_with_the_coupling_eV": 4.1, "valence_top_at": "zone-boundary point k = (0, 0.5, 0.5)", "conduction_bottom_at": "Γ", "valence_spin_splitting_meV": 0, "valence_spin_splitting_coefficient_α_eV_Å": "under 0.05", "conduction_spin_splitting_meV": 0, "conduction_spin_splitting_coefficient_α_eV_Å": "under 0.05"}, "structure": {"cell": {"a": 7.921, "b": 9.027, "c": 9.399, "alpha": 66.4, "beta": 89.84, "gamma": 89.97}, "sites": [["Ca", "1a", 0, 0, 0], ["Ca", "1a", 0.0653, 0.5051, 0.4974], ["Ca", "1a", 0.2044, 0.2515, 0.2708], ["Ca", "1a", 0.3651, 0.6603, 0.6778], ["Ca", "1a", 0.5008, 0.412, 0.4417], ["Ca", "1a", 0.563, 0.9114, 0.9435], ["Ca", "1a", 0.7046, 0.1603, 0.1765], ["Ca", "1a", 0.8627, 0.7597, 0.7625], ["Zn", "1a", 0.1929, 0.6291, 0.0848], ["Zn", "1a", 0.3778, 0.2851, 0.8585], ["Zn", "1a", 0.691, 0.7867, 0.3605], ["Zn", "1a", 0.8748, 0.1296, 0.583], ["Ge", "1a", 0.0515, 0.4291, 0.8937], ["Ge", "1a", 0.2372, 0.0844, 0.6784], ["Ge", "1a", 0.3288, 0.8311, 0.2661], ["Ge", "1a", 0.7358, 0.3308, 0.7631], ["Ge", "1a", 0.8269, 0.585, 0.1777], ["Si", "1a", 0.0114, 0.9291, 0.3894], ["Si", "1a", 0.5119, 0.4848, 0.0534], ["Si", "1a", 0.5533, 0.9861, 0.5533], ["O", "1a", 0.006, 0.7608, 0.5389], ["O", "1a", 0.0242, 0.498, 0.2444], ["O", "1a", 0.0396, -0.0012, 0.7461], ["O", "1a", 0.0522, 0.2486, 0.0543], ["O", "1a", 0.1089, 0.6139, 0.8999], ["O", "1a", 0.186, 0.4244, 0.7469], ["O", "1a", 0.2071, 0.9703, 0.3172], ["O", "1a", 0.2221, 0.8268, 0.1057], ["O", "1a", 0.2365, 0.2686, 0.5171], ["O", "1a", 0.3308, 0.6459, 0.4257], ["O", "1a", 0.3419, 0.0867, 0.8407], ["O", "1a", 0.359, 0.9439, 0.6286], ["O", "1a", 0.3852, 0.4878, 0.1904], ["O", "1a", 0.4619, 0.3184, 0.0346], ["O", "1a", 0.5076, 0.6532, 0.9041], ["O", "1a", 0.5258, 0.9175, 0.1968], ["O", "1a", 0.5389, 0.4144, 0.6922], ["O", "1a", 0.5571, 0.1529, 0.402], ["O", "1a", 0.6045, 0.8185, 0.5371], ["O", "1a", 0.6785, 0.9923, 0.6893], ["O", "1a", 0.7057, 0.4432, 0.1295], ["O", "1a", 0.7221, 0.5887, 0.3398], ["O", "1a", 0.7362, 0.1464, 0.9244], ["O", "1a", 0.8272, 0.7696, 0.017], ["O", "1a", 0.8439, 0.478, 0.8127], ["O", "1a", 0.8481, 0.3272, 0.6046], ["O", "1a", 0.8862, 0.9247, 0.2529], ["O", "1a", 0.9611, 0.0956, 0.408]], "relaxed_in": "r²SCAN", "starting_structure": "a calculated one from the Materials Project"}, "ground_state": {"method": "r²SCAN", "program": "dft", "energy_above_hull_meV_per_atom": 3, "magnetic_order": "none"}, "notes_on_the_results": {"notes": ["Without the coupling, neither edge is a threefold level that lies clear of the other bands, so no split-off energy is given.", "Spins at the valence edge: the band's two branches lie within 1 meV of each other. Near the zone-boundary point k = (0, 0.5, 0.5) they have no splitting that is linear in k, or one with a coefficient under 0.05 eV Å.", "Spins at the conduction edge: the band's two branches lie within 1 meV of each other. Near Γ they have no splitting that is linear in k, or one with a coefficient under 0.05 eV Å."]}, "run_times": {"this_property": ["r²SCAN+SOC single point with band energies (48 atoms, 3×3×3 k-mesh, with a search for the band edges over many further k-points): 6.3 min on 16 vCPUs (AMD EPYC)."]}}